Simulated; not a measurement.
{"material": "amorphous La₃₆Ge₉Te₅₅ oxide", "family": "optical oxide films and glasses", "design": {"base": "Te", "second": "La", "second_percent": 36, "third": "Ge", "third_percent": 9, "fourth": null, "fourth_percent": 0}, "nominal_atomic_percent": {"Ge": 3.19, "La": 12.77, "O": 64.54, "Te": 19.5}, "method": "One cell of this glass, which learned potentials quenched from the melt and DFT then relaxed. One cell's values scatter about the glass's. Springs kept the hot anions from pairing. So fast a quench leaves more disorder than a real glass has, and the composition may really crystallise or unmix. VASP then calculated the cells in r²SCAN+rVV10 at one k-point, without spin. A cell counts as relaxed if no force is over 0.15 eV/Å. A learned potential proposes how the ions follow a strain or a field, and directions in which it slides are pinned. That can leave one cell's modulus a fifth too high. The moduli are Voigt's averages, an upper bound. Neighbours are counted within 1.32 times the cation's usual distance to its three nearest anions, and their means are over the cations. The mean bond length averages each kind of bond's median. The formation energy is from the elements' crystals and molecules, whose runs had their own cutoff and k-meshes, with no correction. The electrons' responses are plain r²SCAN's. The spectrum is of independent electrons on a finer mesh, with the empty bands raised by HSE06's shift. Tauc's line is fitted where α is 30,000 to 200,000 per cm, and no gap is given where it ends well below the cells' lowest transitions. The index is at 633 nm, from ε∞ in a finite field, with that spectrum's dispersion.", "check_against_measurements": {"summary": "Against measurements on dense films and bulk glasses of oxides and oxynitrides, this method's mean error, and its root-mean-square error in a change, were: density 1% low and 5% (45 cases); Young's modulus 18% low and 21% (29 cases); index 1% high and 3% (34 cases); dielectric constant κ 3% low and 37% (76 cases); Tauc gap 13% low and 23% (31 cases, and 1 with no value). Over amorphous materials of all sorts, they were 1% high and 2% for 50 bond lengths, and 1% high and 13% for 53 coordination numbers. No formation energy or thermal conductivity was compared.", "properties": {"density": {"bar": "met", "least_change_taken_as_resolved": "12%"}, "Young's modulus": {"bar": "missed, with an error in a change of 21% (23% among films), against a bar of 11% and 64% for predicting no change", "least_change_taken_as_resolved": "26%"}, "refractive index": {"bar": "missed, with an error in a change of 4.1% among films, against a bar of 3.5% and 19% for predicting no change", "least_change_taken_as_resolved": "7%"}, "dielectric constant κ": {"bar": "missed, with an error in a change of 37% (45% among films), against a bar of 15% and 90% for predicting no change", "least_change_taken_as_resolved": "57%"}, "Tauc gap": {"bar": "missed, with an error in a change of 23%, against a bar of 9% and 39% for predicting no change", "least_change_taken_as_resolved": "26%"}, "mean bond length": {"bar": "missed, with an error in a change of 2.7% among films, against a bar of 2% and 22% for predicting no change", "least_change_taken_as_resolved": "4%"}, "mean coordination number": {"bar": "missed, with an error in a change of 13% (15% among films), against a bar of 10% and 69% for predicting no change", "least_change_taken_as_resolved": "17%"}}}, "known_limit": "In the comparison with measurements, five of nine films with much La or Zr had a calculated κ of 1.6 to 1.8 times the measured one, though two of LaLuO₃ had a third too little. So a rise in κ that comes from adding either may not be real.", "atoms_in_the_cell": {"Ge": 3, "La": 14, "O": 67, "Te": 20}, "density_g_per_cm3": 5.522, "youngs_modulus_gpa": 47.663, "mean_coordination": 5.189, "mean_bond_length_angstrom": 2.251, "formation_energy_ev_per_atom": -2.139, "bulk_modulus_gpa": 40.539, "shear_modulus_gpa": 18.275, "failures": [], "structure_from_the_learned_potential": {"cubic_cell_side_angstrom": 12.089, "positions_angstrom": {"Ge": [[1.629, 2.746, 2.885], [8.265, 8.342, 2.383], [6.551, 5.892, 6.026]], "La": [[2.1, 10.995, 3.359], [4.608, 7.909, 3.225], [4.267, 3.683, 5.481], [10.056, 10.993, 2.748], [6.49, 3.067, 8.724], [7.562, 5.167, 3.196], [8.264, 8.623, 5.71], [2.672, 3.43, 9.632], [9.911, 5.659, 0.161], [7.46, 8.762, 11.342], [4.859, 7.401, 8.853], [6.911, 10.885, 8.371], [5.799, 11.998, 4.872], [1.1, 7.0, 10.179]], "O": [[7.441, 11.155, 3.212], [3.922, 7.224, 1.05], [8.368, 10.873, 10.552], [5.722, 2.461, 3.812], [11.212, 11.01, 9.79], [5.561, 4.446, 1.911], [9.587, 8.681, 3.509], [10.3, 0.985, 3.885], [4.869, 4.951, 9.53], [0.666, 2.112, 10.223], [6.251, 6.771, 10.881], [0.147, 10.435, 1.799], [4.884, 11.883, 2.499], [3.627, 1.171, 5.348], [0.117, 6.187, 0.435], [1.666, 1.081, 2.53], [7.07, 4.14, 11.043], [6.297, 4.338, 6.811], [1.571, 5.332, 8.531], [5.859, 9.376, 1.406], [8.725, 3.206, 3.979], [6.975, 7.964, 3.519], [11.933, 10.635, 4.424], [3.055, 3.596, 3.363], [0.84, 6.03, 3.301], [2.752, 1.812, 11.902], [11.38, 5.074, 5.631], [4.233, 10.051, 4.592], [2.998, 9.387, 2.099], [6.838, 10.282, 6.136], [1.496, 8.756, 11.988], [11.47, 8.124, 9.051], [6.31, 7.364, 6.916], [3.334, 7.66, 10.588], [0.26, 3.045, 4.012], [1.793, 3.574, 6.313], [9.644, 11.154, 5.85], [3.042, 7.783, 5.242], [8.69, 8.908, 8.275], [8.171, 6.103, 5.351], [9.287, 7.393, 10.62], [2.397, 7.832, 7.942], [10.182, 5.544, 2.808], [7.422, 1.063, 6.382], [5.535, 5.679, 4.559], [4.191, 2.462, 7.668], [5.905, 9.317, 9.678], [8.473, 3.933, 1.229], [8.909, 1.359, 1.578], [10.593, 11.638, 0.202], [6.129, 0.76, 9.616], [1.968, 10.345, 6.001], [8.57, 9.656, 1.233], [8.224, 6.926, 1.319], [1.317, 11.508, 11.599], [0.938, 3.628, 1.475], [4.758, 2.696, 10.644], [8.84, 3.531, 8.793], [3.769, 5.611, 6.944], [3.254, 0.689, 9.447], [2.18, 4.934, 11.406], [10.942, 5.327, 9.913], [6.358, 1.94, 0.968], [10.107, 3.283, 11.357], [10.847, 8.659, 6.15], [4.69, 11.666, 7.211], [9.064, 0.223, 8.316]], "Te": [[6.409, 11.19, 1.612], [3.534, 9.329, 6.24], [3.272, 0.805, 7.224], [9.84, 12.04, 10.445], [0.946, 1.343, 11.938], [1.696, 5.412, 1.123], [11.281, 6.418, 4.036], [3.432, 8.841, 0.159], [9.968, 2.49, 2.811], [0.027, 3.34, 5.856], [5.443, 5.146, 11.363], [11.571, 10.35, 6.24], [8.017, 2.477, 0.118], [9.772, 7.428, 8.756], [10.572, 3.518, 9.521], [4.582, 0.812, 10.778], [2.039, 6.293, 6.876], [4.908, 2.699, 2.136], [9.26, 0.858, 6.55], [12.022, 10.17, 12.014]]}}, "structure_relaxed_by_dft": {"cubic_cell_side_angstrom": 12.028, "positions_angstrom": {"Ge": [[1.656, 2.634, 2.841], [8.255, 8.403, 2.354], [6.584, 5.883, 6.023]], "La": [[2.092, 10.943, 3.265], [4.588, 7.876, 3.222], [4.292, 3.669, 5.441], [9.998, 11.082, 2.71], [6.518, 2.997, 8.673], [7.491, 5.316, 3.119], [8.304, 8.633, 5.665], [2.682, 3.394, 9.604], [9.889, 5.665, 0.161], [7.391, 8.705, 11.297], [4.836, 7.29, 8.799], [6.857, 10.791, 8.304], [5.765, 11.944, 4.837], [1.08, 6.952, 10.13]], "O": [[7.399, 11.155, 3.163], [3.919, 7.161, 1.057], [8.316, 10.761, 10.457], [5.624, 2.36, 3.794], [11.112, 11.017, 9.656], [5.552, 4.407, 1.954], [9.579, 8.747, 3.471], [9.873, 1.071, 4.148], [4.896, 4.87, 9.498], [0.613, 2.121, 10.113], [6.239, 6.667, 10.872], [0.129, 10.396, 1.753], [4.84, 11.809, 2.464], [3.568, 1.145, 5.318], [0.141, 6.179, 0.469], [1.776, 1.024, 2.264], [7.067, 4.069, 11.065], [6.302, 4.333, 6.811], [1.546, 5.259, 8.487], [5.855, 9.33, 1.407], [8.369, 3.313, 3.994], [6.979, 7.943, 3.495], [11.858, 10.848, 4.398], [3.059, 3.55, 3.297], [0.8, 6.002, 3.344], [2.68, 1.844, 11.753], [11.244, 4.64, 5.397], [4.17, 9.985, 4.575], [2.978, 9.314, 2.035], [6.817, 10.235, 6.057], [1.507, 8.759, 11.853], [11.43, 8.126, 9.019], [6.307, 7.355, 6.912], [3.324, 7.528, 10.556], [0.443, 2.409, 4.149], [1.864, 3.66, 6.222], [9.594, 11.13, 5.945], [3.012, 7.709, 5.202], [8.69, 8.873, 8.176], [8.197, 6.131, 5.339], [9.236, 7.377, 10.538], [2.378, 7.745, 7.898], [10.109, 5.552, 2.808], [7.36, 1.114, 6.314], [5.537, 5.697, 4.563], [4.207, 2.418, 7.609], [5.867, 9.2, 9.608], [8.527, 3.938, 1.26], [8.993, 1.425, 1.658], [10.529, 11.597, 0.164], [6.073, 0.7, 9.587], [1.868, 10.222, 5.922], [8.524, 9.724, 1.202], [8.215, 6.988, 1.27], [1.266, 11.485, 11.483], [0.832, 3.627, 1.579], [4.772, 2.652, 10.627], [8.804, 3.591, 8.788], [3.742, 5.565, 6.913], [3.241, 0.679, 9.383], [2.132, 4.852, 11.41], [10.933, 5.341, 9.876], [6.425, 1.935, 1.04], [10.094, 3.291, 11.277], [10.941, 8.715, 6.044], [4.616, 11.557, 7.168], [8.884, 0.348, 8.31]], "Te": [[6.368, 11.151, 1.571], [3.458, 9.249, 6.205], [3.242, 0.795, 7.19], [9.723, 11.997, 10.335], [0.885, 1.358, 11.834], [1.674, 5.356, 1.173], [11.193, 6.273, 4.128], [3.433, 8.755, 0.13], [9.756, 2.597, 3.033], [0.164, 3.08, 5.878], [5.42, 5.058, 11.335], [11.597, 10.417, 6.205], [8.052, 2.486, 0.157], [9.756, 7.408, 8.699], [10.553, 3.542, 9.451], [4.544, 0.781, 10.737], [2.002, 6.207, 6.845], [4.894, 2.659, 2.108], [9.194, 0.916, 6.51], [11.939, 10.147, 11.914]]}}, "run_times": ["melt and quench on the learned potential PET-MAD-S 1.6 (with VASP's single points, to correct its pressure), 6 runs (96 to 104 atoms): 5,228 to 7,738 s each on 4 vCPUs (AMD EPYC, Intel Xeon).", "r²SCAN+rVV10 relaxation in VASP, 6 runs (96 to 104 atoms): 769 to 8,176 s each on 16 vCPUs (AMD EPYC, Intel Xeon).", "r²SCAN response to a field in VASP, 4 runs (96 to 104 atoms): 1,338 to 3,126 s each on 16 vCPUs (AMD EPYC, Intel Xeon).", "r²SCAN+rVV10 force constants in VASP, 4 runs (96 to 104 atoms): 1,752 to 3,993 s each on 16 vCPUs (AMD EPYC, Intel Xeon).", "r²SCAN+rVV10 elastic constants in VASP, 6 runs (96 to 104 atoms): 3,212 to 6,155 s each on 16 vCPUs (AMD EPYC, Intel Xeon).", "HSE06 levels in VASP, 4 runs (96 to 104 atoms): 310 to 587 s each on 16 vCPUs (AMD EPYC, Intel Xeon).", "r²SCAN optical spectrum in VASP, 4 runs (96 to 104 atoms): 935 to 1,657 s each on 16 vCPUs (AMD EPYC, Intel Xeon)."]}